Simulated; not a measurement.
{"formula": "C26H32N2O8", "space_group": "P-1", "property": "Bader charges", "method": {"name": "r²SCAN+rVV10, with Bader's analysis of the density", "program": "our DFT code", "known_error": "In our tests on over 100 crystals, our DFT code's and VASP's mean charges of an element differed by 0.01 e in the median, and by about 0.3 e at most, in perchlorates, where our DFT code's match a calculation with all the electrons."}, "notes": ["Sites are numbered by element in the order of the structure's list, and are given only where an element's atoms differ by 0.05 e or more.", "A Bader charge is not an oxidation state: in a salt it's usually smaller, and in an alloy it also counts how the atoms share the space.", "Our own script averages the atoms' charges, and gives any maximum of the density on a bond between two like atoms of a non-metal or metalloid to those atoms.", "The remaining notes are on the crystal's structure and ground state.", "In a crystal of molecules, the gap in r²SCAN+rVV10 was typically 35 to 45% narrower than by G₀W₀ in our tests."], "values": {"mean_charges_e": {"C": 0.34, "H": 0.12, "O": -1.25, "N": -1.33}, "charges_of_unlike_sites_e": {"C1": -0.01, "C2": 0.02, "C3": 0.6, "C4": 0.58, "C5": 0.02, "C6": 0.03, "C7": 0.02, "C8": -0.02, "C9": -0.03, "C10": 1.64, "C11": -0.08, "C12": -0.07, "C13": 1.68, "H1": 0.08, "H2": 0.03, "H3": 0.0, "H4": 0.05, "H5": 0.04, "H6": 0.06, "H7": 0.06, "H8": 0.05, "H9": 0.03, "H10": 0.05, "H11": 0.65, "H12": 0.05, "H13": 0.05, "H14": 0.04, "H15": 0.63, "H16": 0.07}, "mean_basin_volumes_Å3": {"C": 8.2, "H": 5.8, "O": 17.0, "N": 14.3}}, "structure": {"cell": {"a": 5.894, "b": 9.002, "c": 11.298, "alpha": 102.04, "beta": 97.31, "gamma": 98.38}, "sites": [["C", "2i", 0.0297, 0.2441, 0.4651], ["C", "2i", 0.0652, 0.888, 0.6494], ["C", "2i", 0.1039, 0.381, 0.9547], ["C", "2i", 0.107, 0.5985, 0.1063], ["C", "2i", 0.1168, 0.7895, 0.7479], ["C", "2i", 0.1955, 0.6879, 0.5406], ["C", "2i", 0.1995, 0.6496, 0.6689], ["C", "2i", 0.2195, 0.2508, 0.904], ["C", "2i", 0.227, 0.7081, 0.2227], ["C", "2i", 0.2887, 0.8779, 0.8587], ["C", "2i", 0.2952, 0.9504, 0.6169], ["C", "2i", 0.3737, 0.8313, 0.5535], ["C", "2i", 0.4201, 0.606, 0.7226], ["H", "2i", 0.0456, 0.2492, 0.2221], ["H", "2i", 0.0489, 0.0303, 0.3236], ["H", "2i", 0.065, 0.1983, 0.5466], ["H", "2i", 0.0648, 0.5489, 0.6615], ["H", "2i", 0.1078, 0.7281, 0.2886], ["H", "2i", 0.1038, 0.141, 0.8937], ["H", "2i", 0.182, 0.3218, 0.4545], ["H", "2i", 0.2086, 0.5892, 0.4692], ["H", "2i", 0.2596, 0.2583, 0.8133], ["H", "2i", 0.2925, 0.8207, 0.2056], ["H", "2i", 0.3216, 0.9682, 0.0298], ["H", "2i", 0.3705, 0.6632, 0.2651], ["H", "2i", 0.3802, 0.2517, 0.9638], ["H", "2i", 0.3891, 0.0672, 0.6511], ["H", "2i", 0.4376, 0.4462, 0.1297], ["H", "2i", 0.4574, 0.1673, 0.4742], ["O", "2i", 0.1997, 0.9013, 0.9609], ["O", "2i", 0.4159, 0.413, 0.3308], ["O", "2i", 0.4084, 0.5815, 0.8335], ["O", "2i", 0.4934, 0.9272, 0.8552], ["N", "2i", 0.2056, 0.4798, 0.0597]], "relaxed_in": "r²SCAN+rVV10", "starting_structure": "a measured one from the Crystallography Open Database"}, "ground_state": {"method": "r²SCAN+rVV10", "program": "our DFT code", "energy_above_hull_meV_per_atom": 170, "magnetic_order": "none"}, "notes_on_the_results": {"notes": ["The remaining notes are on the crystal's structure and ground state.", "Its volume ends 9% smaller than in the measured structure from which it began. The calculation leaves out thermal and zero-point expansion."]}, "run_times": {"this_property": ["Our DFT code, r²SCAN+rVV10 single point with Bader charges (68 atoms, 72 k-points): 45 s on 16 vCPUs (Intel Xeon)."]}}